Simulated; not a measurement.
{"formula": "KCuTeBr6", "space_group": "C2", "property": "effective masses", "method": {"name": "r²SCAN+rVV10 without spin–orbit coupling or phonons, as the bare bands' conductivity masses, averaged over each edge's carriers at 300 K", "program": "The DFT code and BoltzTraP2 26.3.1", "known_error": "We have no test on bands as narrow as its holes', whose masses depend strongly on the functional, and whose real carriers often hop as small polarons, while in our tests the electrons' masses of 12 semiconductors were 8% off HSE06's."}, "notes": ["A carrier's mass is the harmonic mean over directions.", "The distance to the next band is the least at one k-point, among the states within 0.1 eV of the edge.", "Spin–orbit coupling on its heavy atoms can change the masses markedly.", "Coordinates of k are in the reciprocal axes of the conventional cell.", "The remaining notes are on the crystal's structure and ground state.", "r²SCAN binds monovalent Cu in halides too weakly against divalent Cu and the metal, by 0.3 to 0.5 eV for each Cu atom in our tests against measurement. So it makes the real CuCl, CuBr and CuI unstable, and halides with less Cu too stable.", "r²SCAN+rVV10 puts Cu's and Ag's filled d levels too high, so such a compound's gap is typically 1 to 2 eV too narrow, and can close.", "With spin–orbit coupling a gap in r²SCAN+rVV10 is usually too narrow, so it needn't be nearer the real one than the gap without."], "caution": "Some of these results are doubtful; see the notes after them.", "structure": {"cell": {"a": 6.689, "b": 12.936, "c": 6.888, "beta": 97.1}, "sites": [["K", "2a", 0, 0, 0], ["Cu", "2b", 0, 0.3977, 0.5], ["Te", "2b", 0, 0.6892, 0.5], ["Br", "4c", 0.156, 0.5266, 0.2961], ["Br", "4c", 0.1996, 0.2077, 0.2061], ["Br", "4c", 0.2142, 0.8269, 0.3035]], "relaxed_in": "r²SCAN+rVV10", "starting_structure": "a calculated one from the Alexandria database"}, "values": {"electron_mass_mₑ": 2.5, "electron_masses_by_direction_mₑ": {"along b": 1.9, "at 19° from [10−1]": 2.1, "at 21° from [101]": 5.1}, "electron_density_of_states_mass_mₑ": 4.2, "effective_density_of_conduction_states_at_300_K_per_cm3": 2.1e+20, "conduction_bottom_at": "near k = (0.22, 0, −0.31)", "distance_to_the_next_conduction_band_eV": 0.12, "hole_mass_mₑ": 7.6, "hole_masses_by_direction_mₑ": {"at 2° from a": 3.7, "along b": 10, "at 2° from the normal to the ab plane": 40}, "hole_density_of_states_mass_mₑ": 9.0, "effective_density_of_valence_states_at_300_K_per_cm3": 6.8e+20, "valence_top_at": "near k = (0.05, 0, −0.25)", "distance_to_the_next_valence_band_eV": 0.03}, "ground_state": {"method": "r²SCAN+rVV10", "program": "dft", "energy_above_hull_meV_per_atom": 70, "magnetic_order": "none"}, "notes_on_the_results": {"notes": ["HSE06 puts the valence top at zone-boundary point k = (0, 0, 0.5), so the holes' masses may differ from these."]}, "run_times": {"this_property": ["r²SCAN+rVV10 single point with band energies, 5 runs (9 atoms, 36 k-points): from 13 s (bands at 63 k-points) to 32 s (bands at 320 k-points) on 16 vCPUs (Intel Xeon), summing to 2.0 min.", "r²SCAN+rVV10 single point with band energies (9 atoms, 36 k-points, bands at 2 k-points): 8 s on 4 vCPUs (Intel Xeon).", "BoltzTraP2, band interpolation and Boltzmann transport (9 atoms, 6 bands, 483 irreducible k-points): 6 s on 4 vCPUs (Intel Xeon).", "Together these used 33 vCPU-minutes."]}}